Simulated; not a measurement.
{"conductor": "Cu3Al (space group Pmmn)", "space_group": "Pmmn (59)", "shape": "a free-standing wire along [100]", "atoms_in_the_bare_cut's_repeat": "Al3Cu8", "nominal_diameter_nm_at_r²SCAN's_lattice": 0.63, "series": ["The wires of Cu3Al (space group Pmmn) along [100]"], "about": "The ballistic conductance counts the channels that are open along the current, with the atoms at rest. It's the most that this perfect periodic structure could pass, with ideal contacts, and isn't a resistivity: a real line conducts far less once it's longer than a mean free path, and roughness can scatter its surface's states most.", "method": "Plane-wave PAW DFT in VASP, in r²SCAN, PBEsol and RPBE, at 450 eV, with the datasets Al and Cu, about 11 Å of vacuum and no dipole correction. The structure is r²SCAN's, and in PBEsol and RPBE it's scaled evenly to that method's own bulk volume, without being relaxed again. The self-consistent run, which gives the work function, has a Gaussian smearing of 0.06 eV, and k-points that span 60 Å or more. In its fixed potential we took the bands and their slopes at 68 k-points in r²SCAN, on a mesh that is 5 times as fine near the Fermi level. Our own script then continued each level linearly across its cell of that mesh, found the chemical potential at 300 K, and averaged the number of open channels over the electrons' energies. The bulk's values are calculated likewise, along the same direction. The nominal diameter and cross-section are those of a cylinder that holds the conductor's atoms at the bulk's mean volume for an atom. The excess energy is at 0 K, over as much of the bulk crystal as its atoms make, with the rest as Al metal. That is a lower bound, as the conductor may form a richer compound before it can stand beside that element. 1 fΩ m² is 10⁻¹⁵ Ω m², and one quantum is 77.5 µS.", "structure_found_by": "Of the round cuts of about this diameter through the crystal, we took the one that breaks the fewest bonds for its girth and keeps near the formula, by a count of bonds and not by DFT. It keeps r²SCAN's bulk lattice along its axis, in the shortest repeat. PBEsol relaxed all its atoms, both as cut and from a shaken start with no symmetry. The shaken one ended no lower, to within 5 meV, so r²SCAN then relaxed the other. Longer repeats and other packings weren't searched, so it needn't be the lowest form, and a real wire might reconstruct or break up. r²SCAN's relaxation has 0.1 eV of smearing, and k-points that span 80 Å or more. With those it also tried a start with parallel moments and one with mixed signs. No moment of 0.1 μB stayed that lowers the cell by 3 meV, so the final runs start with no spin. r²SCAN was also searched again with its final run's settings, from parallel and mixed moments, and the lowest settled state is taken if it's over 3 meV lower, in that method alone and with no further relaxation.", "tests": "Our sums gave free electrons' exact conductance within 1% in one, two and three dimensions, but they can miscount at a node or a small gap, usually upwards, unless the mesh there is very fine. Several metals' bulk conductances are within about 1% of those that a second code, our DFT code, gave by another method, and CoSi's and CuAl2's within 3%. A finer mesh moved most tested bulks' by at most about 1%. In six wires, of Cu, Ru, Mo, NiAl, CoSi and NbAs, a cutoff of 600 eV, 5 Å more vacuum or denser k-points in the self-consistent run moved r²SCAN's conductance by at most 1.3%, its excess energy by 0.2% and its work function by 0.09 eV (2%). Two other settings matter more. ", "lab_check": "The conductance hasn't been checked against measurements. The work functions missed our check, on 24 clean faces of ten elements, in films of 1.5 nm or more, against Derry, Kern and Worth's recommended values (as arXiv:1902.07811 quotes them). On average r²SCAN's were 0.28 eV (5.9%) off, PBEsol's 0.20 eV (4.2%) and RPBE's 0.41 eV (8.7%), mostly too low, where our mark was 5%. Their changes between faces were 38 to 43% off, against a mark of 35%, though about 89% had the right sign.", "results": {"r²SCAN": {"ballistic_conductance_along": {"[100]": {"in_quanta_of_2e2_over_h": 4.65, "per_area_of_the_cross_section_per_fOhm_m2": 1.14, "the_bulk's_per_fOhm_m2": 1.05, "over_the_bulk's": 1.09, "quanta_with_the_chemical_potential_shifted_by_eV": {"-0.2": 3.95, "-0.1": 3.95, "+0.1": 4.92, "+0.2": 4.46}, "conductivity_over_the_bulk's_if_all_states_had_one_lifetime": 1.02}}, "density_of_states_at_the_chemical_potential_per_eV_and_atom_of_the_conductor": 0.538, "the_bulk's_density_of_states": 0.305, "work_function_eV": 3.99, "excess_energy_eV_per_atom": 0.908, "excess_energy_per_nominal_surface_J_m2": 1.92}, "PBEsol": {"lengths_scaled_by": 0.998, "ballistic_conductance_along": {"[100]": {"in_quanta_of_2e2_over_h": 4.68, "per_area_of_the_cross_section_per_fOhm_m2": 1.15, "the_bulk's_per_fOhm_m2": 1.06, "over_the_bulk's": 1.09, "quanta_with_the_chemical_potential_shifted_by_eV": {"-0.2": 4.32, "-0.1": 3.95, "+0.1": 4.96, "+0.2": 5.1}, "conductivity_over_the_bulk's_if_all_states_had_one_lifetime": 1.02}}, "density_of_states_at_the_chemical_potential_per_eV_and_atom_of_the_conductor": 0.546, "the_bulk's_density_of_states": 0.322, "work_function_eV": 4.03, "excess_energy_eV_per_atom": 0.929, "excess_energy_per_nominal_surface_J_m2": 1.97}, "RPBE": {"lengths_scaled_by": 1.0232, "ballistic_conductance_along": {"[100]": {"in_quanta_of_2e2_over_h": 4.58, "per_area_of_the_cross_section_per_fOhm_m2": 1.07, "the_bulk's_per_fOhm_m2": 1.01, "over_the_bulk's": 1.06, "quanta_with_the_chemical_potential_shifted_by_eV": {"-0.2": 4.16, "-0.1": 4.02, "+0.1": 4.9, "+0.2": 4.65}, "conductivity_over_the_bulk's_if_all_states_had_one_lifetime": 0.993}}, "density_of_states_at_the_chemical_potential_per_eV_and_atom_of_the_conductor": 0.536, "the_bulk's_density_of_states": 0.336, "work_function_eV": 3.86, "excess_energy_eV_per_atom": 0.716, "excess_energy_per_nominal_surface_J_m2": 1.44}}, "agreement_on_the_conductance_per_area": {"[100]": {"range_across_methods_as_percent_of_their_mean": 7, "it_is": "above the bulk's in every method"}}, "inside_the_wire": {"about": "In r²SCAN. The shares of the conductance along [100] weigh each state by its projections on the atoms' spheres, which favour d orbitals.", "a_bond_joins_atoms_of_the_ideal_cut_within_A": 3.08, "percent_of_the_bulk's_bonds_lost": 39, "mean_change_in_a_bond's_length_percent": -2.5, "widest_distance_across_between_nuclei_A": 5.1, "percent_of_atoms_that_lost_a_bond": 100, "percent_of_the_conductance_on_those": 100}, "structure_in_r²SCAN": {"repeat_A": [[4.1885, 0.0, 0.0]], "currents'_directions": {"[100]": [1.0, 0.0, 0.0]}, "atoms_A": [["Cu", 2.094, 3.696, 7.111], ["Cu", 0.0, 5.382, 7.254], ["Cu", 0.0, 2.997, 8.447], ["Al", 2.094, 5.944, 8.501], ["Cu", 0.0, 5.149, 9.633], ["Cu", 2.094, 3.832, 9.634], ["Al", 0.0, 3.027, 5.96], ["Cu", 2.094, 5.846, 5.985], ["Cu", 2.094, 3.771, 4.728], ["Al", 2.094, 1.708, 8.401], ["Cu", 0.0, 5.124, 4.843]]}, "run_times": ["r²SCAN relaxation of a bulk crystal, in VASP, 4 runs (1 to 8 atoms): 12 to 342 s each on 16 vCPUs (AMD EPYC, Intel Xeon).", "r²SCAN bands of a bulk crystal, in VASP (8 atoms): 1,508 s on 32 vCPUs (AMD EPYC).", "PBEsol relaxation of a bulk crystal, in VASP, 4 runs (1 to 8 atoms): 6 to 283 s each on 16 vCPUs (AMD EPYC).", "PBEsol bands of a bulk crystal, in VASP (8 atoms): 558 s on 32 vCPUs (AMD EPYC).", "RPBE relaxation of a bulk crystal, in VASP, 4 runs (1 to 8 atoms): 6 to 241 s each on 16 vCPUs (AMD EPYC).", "RPBE bands of a bulk crystal, in VASP (8 atoms): 674 s on 32 vCPUs (AMD EPYC).", "PBEsol relaxation of a wire, in VASP, 2 runs (11 atoms): 129 to 330 s each on 16 vCPUs (AMD EPYC, Intel Xeon).", "r²SCAN relaxation of a wire, in VASP (11 atoms): 703 s on 16 vCPUs (AMD EPYC).", "r²SCAN single point of a wire, in VASP, 4 runs (11 atoms): 354 to 780 s each on 16 vCPUs (AMD EPYC, Intel Xeon).", "r²SCAN bands of a wire, in VASP (11 atoms): 895 s on 16 vCPUs (Intel Xeon).", "r²SCAN single point of a bulk crystal, in VASP, 2 runs (1 to 8 atoms): 20 to 1,071 s each on 16 vCPUs (AMD EPYC).", "PBEsol bands of a wire, in VASP (11 atoms): 612 s on 16 vCPUs (AMD EPYC).", "PBEsol single point of a bulk crystal, in VASP, 2 runs (1 to 8 atoms): 5 to 199 s each on 16 vCPUs (AMD EPYC).", "RPBE bands of a wire, in VASP (11 atoms): 231 s on 32 vCPUs (Intel Xeon).", "RPBE single point of a bulk crystal, in VASP, 2 runs (1 to 8 atoms): 37 to 232 s each on 16 vCPUs (AMD EPYC)."]}